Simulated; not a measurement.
{"formula": "Li3AuS2", "space_group": "Ibam", "property": "surface energy and band edges", "of": {"face": "(1 2 1)", "termination": "half a plane of Au, with Li at 0.70 Å beneath it as cut"}, "method": {"name": "r²SCAN on a slab, with HSE06 for the band edges that are marked so", "program": "dft", "known_error": "In our tests on ten faces, ionisation energies were on average 0.4 eV off in HSE06 and 0.8 in r²SCAN, and up to 1.1 and 1.7 too low (MgO), and seven faces' affinities 0.3 and 0.4 eV off on average, and up to 0.9 and 1.2; the surface energy is untested."}, "notes": ["The cut leaves half of one plane on each side, and a face that ends in a whole plane can have very different values.", "The cut breaks 9.9 Li–S (2.47 to 2.54 Å) and 1.7 Au–S (2.32 Å) bonds per nm², besides 6.6 Li–Au (3.01 Å) contacts, for the two new faces together.", "The slab is bare and stoichiometric. A learned potential (PET-OMat) chose its cut and starting positions, from which r²SCAN relaxed it, with its middle held. A reconstruction may have been missed.", "The remaining notes are on the crystal's structure and ground state.", "The gap in r²SCAN is typically 20 to 30% too narrow, by our tests.", "With spin–orbit coupling a gap in r²SCAN is usually too narrow, so it needn't be nearer the real one than the gap without."], "caution": "Some of these results are doubtful; see the notes after them.", "structure": {"cell": {"a": 5.786, "b": 11.268, "c": 6.295}, "sites": [["Li", "4a", 0, 0, 0.25], ["Li", "8g", 0, 0.2723, 0.25], ["Au", "4d", 0.5, 0, 0], ["S", "8j", 0.2069, 0.1411, 0]], "relaxed_in": "r²SCAN", "starting_structure": "a measured one from the Crystallography Open Database", "slab": {"atoms": 144, "thickness_A": 20.4, "surface_cell": {"a": 8.55, "b": 14.14, "gamma": 92.9}}}, "values": {"surface_energy_J_per_m2": 0.45, "ionisation_energy_eV": 4.61, "electron_affinity_eV": 2.23, "ionisation_energy_hse06_eV": 4.94, "electron_affinity_hse06_eV": 2.13, "gap_at_face_eV": 2.39, "tensile_surface_stress_averaged_over_directions_N_per_m": 0.0, "outer_atoms_move_out_from_slab_middle_A": {"Au": -1.27}}, "ground_state": {"method": "r²SCAN", "program": "dft", "energy_above_hull_meV_per_atom": 0, "magnetic_order": "none"}, "notes_on_the_results": {"notes": ["Relaxing forms new Au–S bonds of 2.41 Å in place of severed ones.", "It moves Au atoms by up to 1.7 Å, so the values are of a face that has rearranged, and may no longer end as it was cut.", "The values leave out spin–orbit coupling, which takes the crystal's gap from 2.39 to 2.17 eV, and can move both band edges.", "Another cut of this face, which the learned potential puts about as low or lower, wasn't calculated to the end or failed a check.", "The remaining notes are on the crystal's structure and ground state.", "Learned potentials relaxed some other structures of this formula and put them higher, and DFT didn't calculate them, so one may still be lower."]}, "run_times": {"this_property": ["The learned potential PET-OMat, first guess at the structure, which DFT may not use (12 atoms): 9 s on 4 vCPUs (Intel Xeon).", "The learned potential PET-OMat, screening and relaxations of candidate slabs, 3 runs (at most 128 atoms): from 47 s (1 face) to 11 min (14 faces) on 16 vCPUs (AMD EPYC), summing to 13 min.", "r²SCAN single point, 12 runs: from 12 s (48 atoms, 4 k-points, cell with vacuum) to 2.4 min (72 atoms, 56 k-points, cell with vacuum) on 16 vCPUs, summing to 7.2 min.", "r²SCAN single point, 9 runs: from 7 s (12 atoms, 80 k-points) to 17 s (36 atoms, 16 k-points, cell with vacuum) on 4 vCPUs (AMD EPYC), summing to 98 s.", "r²SCAN relaxation in a fixed cell, 8 runs (cell with vacuum): from 9 s (24 atoms, 9 k-points, 4 steps) to 2.0 min (144 atoms, 4 k-points, 4 steps) on 16 vCPUs, summing to 5.1 min.", "r²SCAN single point with band energies, 4 runs (cell with vacuum): from 12 s (36 atoms, 16 k-points, bands at 22 k-points) to 3.2 min (144 atoms, 6 k-points, bands at 17 k-points) on 16 vCPUs (AMD EPYC), summing to 5.5 min.", "r²SCAN single point with band energies, 2 runs (12 atoms, bands at 1 k-point): 5 s (48 k-points) and 5 s (32 k-points) on 4 vCPUs (AMD EPYC).", "HSE06 single point (12 atoms, 48 k-points): 12 s on 16 vCPUs (AMD EPYC).", "HSE06 single point, 4 runs (cell with vacuum): from 55 s (24 atoms, 6 k-points) to 95 s (96 atoms, 2 k-points) on 16 vCPUs, summing to 4.9 min.", "Together these used 9.6 vCPU-hours.", "These runs were for 5 cuts of its faces together."]}}